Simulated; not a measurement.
{"formula": "CsCdBr3", "space_group": "P6_3/mmc", "property": "point defect", "of": {"defect": "Y on Cd's site"}, "method": {"name": "HSE06 supercell at one k-point, with the atoms held where r²SCAN+rVV10 left them after a search in PBEsol, and corrected for its size", "program": "VASP 6.6.1, with our DFT code for the band gap and the permittivities, and pydefect 0.10.1 for the correction"}, "notes": ["Charges from +1 to −1 were calculated, in a supercell of 50 atoms whose images lie 10.1 Å apart. There, at one mean-value k-point, away from Γ, VASP relaxed eleven defect structures with PBEsol, and then, with r²SCAN+rVV10, the best at each charge that the defect held. A relaxation stops, often at its first step in the second functional, once it is predicted to gain under 4 meV more in the first or 8 meV in the second, and that gain is counted. One that runs out of steps may have up to 50 meV left. The size correction (after Kumagai and Oba) uses a static permittivity of 6.8 to 10.9 by axis.", "This Y has its usual valence at a charge of +1, so at −1 the last electrons may be trapped on the host's atoms beside it. Only the nearest neighbours are listed, so longer bonds may be left out.", "The remaining notes are on the crystal's structure and ground state.", "The gap of a halide in r²SCAN+rVV10 is typically 25 to 35% too narrow, by our tests."], "caution": "Some of these results are doubtful; see the notes after them.", "values": {"host_band_gap_eV": 4.12, "stable_charges": null, "transition_levels": [{"charges": "+1/-1", "above_valence_band_eV": null, "below_conduction_band_eV": null}]}, "structure": {"cell": {"a": 7.637, "c": 6.656}, "sites": [["Cs", "2c", "1/3", "2/3", 0.25], ["Cd", "2a", 0, 0, 0], ["Br", "6h", 0.8321, 0.6642, 0.25]], "relaxed_in": "r²SCAN+rVV10", "starting_structure": "a measured one from the Crystallography Open Database"}, "ground_state": {"method": "r²SCAN+rVV10", "program": "our DFT code", "energy_above_hull_meV_per_atom": 0, "magnetic_order": "none"}, "notes_on_the_results": {"notes": ["VASP then ran HSE06 on three of the defect's structures and on the perfect cell, with the atoms held. Those are the states that were stable in r²SCAN or might become so, and the hybrid hasn't tested any other charge. The valence-band top is the perfect cell's highest level, moved by r²SCAN's step from its k-point to the true top, and the gap of 4.1 eV is HSE06's by our DFT code.", "As the Fermi level rises through the gap, the defect's charge seems to go from +1 to −1. (+1/−1) isn't settled: at a charge of 0, the study in r²SCAN, with self-interaction taken out, traps its electron, and the hybrid binds it less than that study does, and by under 0.6 eV if at all, on a structure from that study. Whatever that state's energy, the charges +1 and −1 cross 3.47 eV above the valence-band top and 0.65 eV below the conduction-band bottom, so the donor level is at least that deep. The charge of −1 may not be stable at all, since the state at a charge of 0 may lie lower.", "Counting from the valence-band top, the study from r²SCAN+rVV10's energies, in the same gap, has (+1/0) at 2.93 eV; (0/−1) unsettled at 3.91 eV. That study's energy at a charge of 0 isn't plain r²SCAN's, whose self-interaction tends to spread a carrier. The trapped electron's energy is taken from its orbital, as calculated in the same structure without that carrier. Not all of that study's levels are settled.", "At a charge of +1, it has 6 Br at 2.78 Å and 2 Cd at 3.41 Å, where Cd had 6 Br at 2.78 Å and 2 Cd at 3.33 Å. At a charge of −1, it has 6 Br at 2.77 to 2.98 Å and 1 Cd at 2.99 Å, where Cd had 6 Br at 2.78 Å and 2 Cd at 3.33 Å (of which 1 Cd is now 3.61 Å away), and lies 0.3 Å off the site.", "With self-interaction taken out, the study in r²SCAN traps an electron 1.19 eV from the conduction-band bottom, at a charge of 0. Methods can differ by half an eV or more on such a carrier, even on one structure.", "These further numbers aren't settled. A state at a charge of 0 isn't counted, since a carrier is bound less than in r²SCAN with its self-interaction taken out. If it is counted, then by HSE06's own states, at +1, 0 and −1, the metastable (+1/0) lies 0.60 eV below the conduction-band bottom.", "HSE06 often makes so wide a gap too narrow, by a few tenths of an eV or, in the widest, by over 2 eV, so levels may lie further from one edge or both than is given, and one just inside the true gap may be missed.", "The remaining notes are on the crystal's structure and ground state.", "The crystal's relaxation began in space group P6_3mc with 10 atoms in the primitive cell, and ended within 0.03 Å of the higher symmetry of space group P6_3/mmc."], "on_the_method": {"known_error": "Twenty donors' levels were 0.13 eV from measured ones on average, but the eight deeper than 0.1 eV were 0.3 off and the worst 1.2."}}, "run_times": {"this_property": ["Our DFT code, r²SCAN single point, 2 runs (10 atoms): 8 s (36 k-points) and 14 s (150 k-points) on 4 vCPUs (AMD EPYC).", "Our DFT code, r²SCAN single point with band energies, 2 runs (10 atoms, 36 k-points): 10 s (bands at 8 k-points) and 17 s (bands at 40 k-points) on 4 vCPUs (AMD EPYC).", "Our DFT code, HSE06 single point with band energies (10 atoms, 3×3×3 k-mesh, bands at 1 k-point): 64 s on 16 vCPUs (Intel Xeon).", "Our DFT code, r²SCAN single point with band energies (10 atoms, 80 k-points, bands at 4 k-points): 14 s on 4 vCPUs (Intel Xeon 6975P-C).", "Our DFT code, r²SCAN DFPT Γ-point phonons, permittivity and Born charges with their ground state (10 atoms, 36 k-points, further k-points of its own for the field's response): 2.8 min on 4 vCPUs (Intel Xeon Platinum 8175M).", "pydefect, finite-size charge corrections, 16 runs: 2 to 4 s each on 4 vCPUs (AMD EPYC), summing to 40 s.", "Its runs, timed or not, include those on the perfect crystal, and the semilocal search for the defect's structures."]}}